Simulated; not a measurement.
{"formula": "Cu7Ag", "space_group": "Fm-3m", "property": "pair of antisites", "of": {"defect": "Ag and Cu on each other's sites", "charge": 0}, "method": {"name": "r²SCAN supercell, relaxed in a fixed cell", "program": "dft", "known_error": "It wasn't checked against measurement; in seven tests a larger cell changed it by up to 0.34 eV, and may change it by more where the two atoms aren't neighbours or leave their sites."}, "notes": ["Two nearby atoms of unlike elements, from among Ag and Cu, were exchanged in a supercell of 64 atoms that repeats every 10.3 Å, and all atoms were relaxed in the fixed cell.", "An element's sites are numbered in the order in which the structure lists them."], "structure": {"cell": {"a": 7.315}, "sites": [["Cu", "4a", 0, 0, 0], ["Cu", "24d", 0, 0.25, 0.25], ["Ag", "4b", 0.5, 0.5, 0.5]], "relaxed_in": "r²SCAN", "starting_structure": "an ordered model of a disordered alloy, made by putting other elements into a structure from the Materials Project or the Crystallography Open Database and relaxing it with the learned potential PET-OMat"}, "values": {"energy_to_exchange_two_nearby_atoms_eV": -0.33}, "ground_state": {"method": "r²SCAN", "program": "dft", "energy_above_hull_meV_per_atom": 71, "magnetic_order": "none"}, "notes_on_the_results": {"notes": ["The cheapest pair is Ag–Cu1 (3.66 Å), whose exchange takes −0.33 eV. Since that is below zero, the crystal is lower with some atoms exchanged than in this order.", "The mean distance to the atoms that were nearest to each site goes from 2.59 to 2.53 Å with Cu on Ag's site (12 Cu) and from 2.59 to 2.65 Å with Ag on Cu1's site (12 Cu).", "A learned potential (PET-OMat) gave DFT its first guesses, and found no other low minimum by pushing the atoms around this pair, leaving aside any in which it goes back. Also relaxed: Ag–Cu2 (2.59 Å), 0.13 eV higher.", "The remaining notes are on the crystal's structure and ground state.", "Another structure of this formula, one from OQMD in space group Pmmm, lies 20 meV per atom below the crystal."]}, "run_times": {"this_property": ["The learned potential PET-OMat, relaxations of a supercell with an antisite pair (64 atoms, 2 defect positions): 28 s on 16 vCPUs (AMD EPYC).", "r²SCAN relaxation in a fixed cell, 2 runs (64 atoms, 3×3×3 k-mesh): 1.7 min (4 steps) and 3.4 min (3 steps) on 4 vCPUs.", "r²SCAN relaxation in a fixed cell (64 atoms, 3×3×3 k-mesh, 4 steps): 4 s on one H100 GPU.", "r²SCAN single point, 3 runs: from 4 s (8 atoms, 6×6×6 k-mesh) to 4.4 min (64 atoms, 3×3×3 k-mesh, spin-polarised) on 4 vCPUs, summing to 4.6 min.", "r²SCAN single point, 4 runs (64 atoms): from 70 s (3×3×3 k-mesh, spin-polarised) to 4.2 min (6×6×6 k-mesh) on 16 vCPUs (AMD EPYC), summing to 9.9 min.", "r²SCAN single point (64 atoms, 3×3×3 k-mesh, spin-polarised): 5 s on one H100 GPU.", "Together these used 3.4 vCPU-hours and 10 s of an H100.", "Its runs, timed or not, include those on the perfect crystal."]}}